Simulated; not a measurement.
{"formula": "V2MnCo", "space_group": "P4/mmm", "property": "relaxed structure and formation energy", "method": {"name": "r²SCAN", "program": "dft", "known_error": "On magnetic metals in our tests, it missed measured formation enthalpies by 0.08 eV per atom and volumes by 2% on average. Its competing phases and elements may have used any of our builds. Put on one zero, their energies agreed within 0.13 meV per atom in nine of ten, but about one magnetic run in fifty ended in another state."}, "notes": ["A learned potential took the relaxation's first steps, and DFT finished it. No distortion of lower symmetry was looked for, except any that an order of spins or orbitals brings, so the crystal may be unstable against one.", "The hull is built from a list of measured and predicted phases of these elements, in the same method. Most of those were relaxed by a learned potential and then loosely by DFT, which in a few left the potential's cell as it was.", "In our tests the cohesive energies of 22 transition metals missed by 0.4 eV per atom on average, and a compound carries its elements' errors in proportion.", "The states at the Fermi level are averaged over about 0.1 eV.", "The formation energy is relative to bcc V, antiferromagnetic δ-Mn (lower in r²SCAN than its usual form) and ferromagnetic fcc Co (lower in r²SCAN than its usual form).", "Our list of phases has no other structure of this formula, so none was compared.", "r²SCAN puts the magnetic metals Cr, Fe and Co too low in energy beside many of their compounds, so one that has been made can seem unstable, most of all where that element is among its competing phases. In our tests, the formation energies of CoSb, Co₂P, Zr₂Co, HfCo₂, FeGe, FeSi and Cr₃Si lay about 0.1 to 0.2 eV per atom above measured ones, but those of Pt's alloys with Cr or Fe (CrPt₃, FePt, FePt₃ and Fe₃Pt) lay about as far below.", "r²SCAN can give a metal moments that are too large, or that the real one lacks, and can choose the wrong order."], "values": {"formation_energy_eV_per_atom": -0.139, "energy_above_hull_meV_per_atom": 60, "cohesive_energy_eV_per_atom": 4.46, "band_gap_eV": 0.0, "states_at_fermi_level_per_eV_per_atom": 0.46, "unenhanced_sommerfeld_coefficient_mJ_per_K2_per_mol_of_atoms": 1.09, "density_g_per_cm3": 7.52, "volume_Å3_per_atom": 11.91, "magnetic_order": "ferrimagnetic", "kind_of_order_is_decided_in_this_method": true, "net_moment_μB_per_formula_unit": 1.93, "dimensions_of_bonding": 3, "is_polar": false, "nearest_neighbours_Å": {"V–Mn": 2.48, "V–Co": 2.5}, "neighbours": {"V": "4 Mn at 2.48 Å, 4 Co at 2.50 Å and 6 V (1 at 2.82 and 5 at 2.89 Å)", "Mn": "8 V at 2.48 Å, 2 Co at 2.85 Å and 4 Mn at 2.89 Å", "Co": "8 V at 2.50 Å, 2 Mn at 2.85 Å and 4 Co at 2.89 Å"}, "lowest_mixture_of_other_formulas": [{"formula": "V3Co", "space_group": "Pm-3n", "share_of_atoms": 0.333, "formation_energy_eV_per_atom": -0.16, "structure_is_from": "the Materials Project"}, {"formula": "VMn", "space_group": "Pm-3m", "share_of_atoms": 0.333, "formation_energy_eV_per_atom": -0.224, "structure_is_from": "the Materials Project"}, {"formula": "VMnCo2", "space_group": "Fm-3m", "share_of_atoms": 0.333, "formation_energy_eV_per_atom": -0.212, "structure_is_from": "our own calculations"}], "energy_above_that_mixture_meV_per_atom": 60}, "structure": {"cell": {"a": 2.889, "c": 5.707}, "sites": [["V", "2g", 0, 0, 0.2471], ["Mn", "1c", 0.5, 0.5, 0], ["Co", "1d", 0.5, 0.5, 0.5]], "relaxed_in": "r²SCAN", "before_relaxation": {"source": "a calculated one from the Alexandria database", "space_group": "P4/mmm", "cell": {"a": 2.894, "c": 5.728}, "sites": [["V", "2g", 0, 0, 0.2448], ["Mn", "1c", 0.5, 0.5, 0], ["Co", "1d", 0.5, 0.5, 0.5]]}}, "run_times": {"relaxation_and_ground_state": ["The learned potential PET-OMat, first guess at the structure, which DFT may not use (4 atoms): 8 s on 4 vCPUs (Intel Xeon).", "r²SCAN single point, 2 runs (4 atoms, spin-polarised): 16 s (192 k-points) and 18 s (576 k-points, light settings) on 4 vCPUs (Intel Xeon).", "r²SCAN relaxation, 2 runs (4 atoms, spin-polarised): 20 s (810 k-points, 5 steps) and 22 s (648 k-points, 9 steps) on 4 vCPUs (Intel Xeon).", "r²SCAN relaxation, 3 runs (spin-polarised, 5 steps): from 19 s (4 atoms, 4,096 k-points) to 22 s (8 atoms, 400 k-points) on 16 vCPUs (Intel Xeon), summing to 61 s.", "r²SCAN single point, 23 runs (light settings): from 5 s (4 atoms, 648 k-points) to 21 s (8 atoms, 360 k-points, spin-polarised) on 4 vCPUs (Intel Xeon), summing to 4.8 min.", "r²SCAN single point, 2 runs (8 atoms, 400 k-points, spin-polarised, light settings): 12 to 15 s each on 16 vCPUs (Intel Xeon).", "r²SCAN single point with band energies (4 atoms, 4,096 k-points, bands at 369 k-points, spin-polarised): 21 s on 16 vCPUs (Intel Xeon).", "Together these used 54 vCPU-minutes."]}}